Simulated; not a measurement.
{"formula": "Ni8Sb", "space_group": "I4/mmm", "property": "Bader charges", "method": {"name": "r²SCAN, with Bader's analysis of the density", "program": "our DFT code", "known_error": "In our tests on over 100 crystals, our DFT code's and VASP's mean charges of an element differed by 0.01 e in the median, and by about 0.3 e at most, in perchlorates, where our DFT code's match a calculation with all the electrons."}, "notes": ["A Bader charge is not an oxidation state: in a salt it's usually smaller, and in an alloy it also counts how the atoms share the space.", "Our own script averages the atoms' charges, and gives any maximum of the density on a bond between two like atoms of a non-metal or metalloid to those atoms.", "Electrons between the atoms, as in an electride, count as an atom's unless the density has a maximum there.", "The values leave out spin–orbit coupling.", "The remaining notes are on the crystal's structure and ground state.", "r²SCAN can give a metal moments that are too large, or that the real one lacks, and can choose the wrong order."], "structure": {"cell": {"a": 7.548, "c": 3.608}, "sites": [["Ni", "8h", 0.3278, 0.3278, 0], ["Ni", "8i", 0.3406, 0, 0], ["Sb", "2a", 0, 0, 0]], "relaxed_in": "r²SCAN", "starting_structure": "a calculated one from the Alexandria database"}, "values": {"mean_charges_e": {"Ni": -0.05, "Sb": 0.36}, "mean_basin_volumes_Å3": {"Ni": 10.9, "Sb": 15.5}}, "ground_state": {"method": "r²SCAN", "program": "our DFT code", "energy_above_hull_meV_per_atom": 56, "magnetic_order": "ferromagnetic"}, "run_times": {"this_property": ["Our DFT code, r²SCAN single point with Bader charges (9 atoms, 1,296 k-points, spin-polarised): 44 s on 16 vCPUs (AMD EPYC)."]}}